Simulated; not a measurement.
{"formula": "Mg5IrAg4", "space_group": "P4/mmm", "property": "optical response and colour of a metal", "method": {"name": "r²SCAN", "program": "dft", "known_error": "In our tests on 21 metals, its reflectance near 633 nm missed the measured one by 4 percentage points in the median, but by 19 to 28 in copper, TiN and AuAl₂, and in an earlier test by 38 in VN."}, "notes": ["The spectrum is that of independent particles, without local fields or spin–orbit coupling. The free electrons' damping isn't calculated, but taken as 0.1 eV. The transitions between bands are smeared by 0.1 eV, and their lifetimes, which would smooth peaks and dips, are left out.", "A reflectance is a flat surface's at normal incidence, and the colour is that of its mirror reflection in daylight. They and ε are means over polarisations. The film is free-standing and has that mean ε, and the sunlight is AM1.5G. The sphere is far smaller than the wavelength, and a value for a range is a mean over photon energy. The dip is the lowest clear local minimum from 390 to 750 nm, and its place is only rough.", "r²SCAN puts the filled d bands of Ag too high, so any transitions from them begin too low, in a true metal by some tenths of an eV.", "The lowest plasmon is taken as the first energy at which ε₁ rises through zero with an ε₂ under 2, or under 5 if that zero is sharp. The strongest peak of energy loss can lie far higher."], "values": {"unscreened_plasma_energy_of_free_electrons_eV": 6.81, "least_unscreened_plasma_energy_over_polarisations_eV": 6.66, "polarisation_of_plasmon_and_onset": "none, as they are those of the mean ε", "lowest_plasmon_eV": 7.91, "interband_onset_eV": null, "reflectance_percent": {"450 nm": 70, "550 nm": 70, "633 nm": 69, "650 nm": 70}, "permittivity_at_633_nm": {"ε1": -12, "ε2": 15}, "dip_in_reflectance": {"wavelength_nm": 600, "reflectance_percent": 68}, "interband_ε2": {"0.5 eV": 69, "0.75 eV": 35, "1 eV": 32, "1.25 eV": 19, "1.5 eV": 15, "2 eV": 14, "3 eV": 6.7, "5 eV": 3.3}, "plasmonic_quality_−ε1/ε2_at_633_nm": 0.83, "colour_CIELAB": {"L*": 87, "a*": -2, "b*": -1, "C*": 2}, "sunlight_absorbed_by_an_opaque_piece_percent": 23, "daylight_through_a_10_nm_film_percent": 25, "width_of_hyperbolic_range_eV": 0.0, "absorption_of_a_small_sphere_in_water_um2_per_um3": {"400 to 700 nm": 17, "700 to 1350 nm": 3.3}, "mean_interband_ε2_from_800_to_2500_nm": 30}, "structure": {"cell": {"a": 3.22, "c": 16.669}, "sites": [["Mg", "1a", 0, 0, 0], ["Mg", "2g", 0, 0, 0.2062], ["Mg", "2g", 0, 0, 0.4139], ["Ir", "1d", 0.5, 0.5, 0.5], ["Ag", "2h", 0.5, 0.5, 0.103], ["Ag", "2h", 0.5, 0.5, 0.3098]], "relaxed_in": "r²SCAN", "starting_structure": "a calculated one from the Alexandria database"}, "ground_state": {"method": "r²SCAN", "program": "dft", "energy_above_hull_meV_per_atom": 2, "magnetic_order": "none"}, "notes_on_the_results": {"notes": ["The free electrons' plasma energy is 6.81 eV (6.9 across c and 6.7 along c). With the transitions between bands, the lowest plasmon lies at 7.91 eV, where the mean ε₁ rises through zero and ε₂, with the free electrons' part, is 1.8. By axis, the lowest plasmons are: none under 8 eV across c and 7.78 eV along c.", "The mean ε₂ of the transitions between bands is already over 1 at 0.3 eV, the lowest energy that is looked at, so no onset is given. A clear window, in which it stays under 1 just above the plasmon, is looked for only where the plasmon lies under 5 eV.", "At 633 nm, depending on the polarisation, it reflects 67% across c and 72% along c, a contrast of 5 points.", "The absorption of a small sphere of it in water has no strong, clear peak between 0.5 and 5 eV, but rises to 139 μm² per μm³ by 5 eV. The sphere's plasmon needs ε₁ near −3.5 and a small ε₂.", "From 7.79 eV to 8 eV, the highest that is looked at, ε₁ is negative for one polarisation and positive for another. But to count as hyperbolic it has to be larger in size than ε₂ in both, and no such range is 0.05 eV wide. Within that stretch it comes nearest at 7.87 eV, where ε is −0.08 + 1.8i across c and 0.08 + 1.6i along c."]}, "run_times": {"this_property": ["r²SCAN single point with independent-particle optics (10 atoms, 392 k-points, 131 bands, k·p interpolation between the k-points): 78 s on 4 vCPUs (AMD EPYC)."]}}